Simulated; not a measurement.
{"formula": "Cs2MnFe(CN)6", "space_group": "Fm-3m", "property": "electronic permittivity and Born charges", "method": {"name": "HSE06 perturbation theory, with the ions held, on the structure from r²SCAN, in its magnetic order", "program": "dft", "known_error": "In our tests of HSE06 on 15 magnetic insulators, beside four in which it gave no value or didn't finish, the electronic permittivity was typically 6% from the measured one, and no crystal's mean error was much over 10%, except in two compounds of Eu, whose values were 20 and 51% too high."}, "notes": ["The indices and the reflectance, at normal incidence, hold well below the gap and above the vibrations, and the polarisability is by Clausius and Mossotti's relation.", "Tensors have x along a and y in the plane of a and b, and a Born tensor is that of the atom at its site's listed position, with a row for each direction of the field.", "The remaining notes are on the crystal's structure and ground state.", "r²SCAN can choose the wrong magnetic order, or give one to a crystal that really has none."], "caution": "Some of these results are doubtful; see the notes after them.", "structure": {"cell": {"a": 10.488}, "sites": [["Cs", "8c", 0.25, 0.25, 0.25], ["Mn", "4a", 0, 0, 0], ["Fe", "4b", 0.5, 0.5, 0.5], ["C", "24e", 0.3211, 0, 0], ["N", "24e", 0.2096, 0, 0]], "relaxed_in": "r²SCAN", "starting_structure": "a calculated one from the Materials Project"}, "values": {"electronic_permittivity": 2.84, "refractive_index": 1.69, "principal_refractive_indices": [1.686, 1.686, 1.686], "birefringence": 0.0, "reflectance_below_the_gap": 0.065, "electronic_polarisability_Å3_per_formula_unit": 26.2, "electronic_permittivity_tensor": [[2.84, 0, 0], [0, 2.84, 0], [0, 0, 2.84]], "born_charges_e": [{"site": "Cs", "mean": 1.3}, {"site": "Mn", "mean": 2.87}, {"site": "Fe", "mean": -2.37}, {"site": "C", "mean": 0.79, "tensor": [[1.92, 0, 0], [0, 0.22, 0], [0, 0, 0.22]]}, {"site": "N", "mean": -1.3, "tensor": [[-2.41, 0, 0], [0, -0.75, 0], [0, 0, -0.75]]}]}, "ground_state": {"method": "r²SCAN", "program": "dft", "energy_above_hull_meV_per_atom": 0, "magnetic_order": "ferromagnetic"}, "notes_on_the_results": {"notes": ["The structure's stability wasn't tested in HSE06. In r²SCAN a vibration at Γ is imaginary, at 36i cm⁻¹.", "The remaining notes are on the crystal's structure and ground state.", "The spins lie 7.4 Å or more apart and hardly couple, so they would be paramagnetic at all but the lowest temperatures.", "Without a U, the gap in r²SCAN of a compound with moments on an open d shell can be several times too narrow."]}, "run_times": {"this_property": ["HSE06 single point (16 atoms, 2×2×2 k-mesh, spin-polarised): 9 s on 16 vCPUs (AMD EPYC).", "HSE06 DFPT permittivity and Born charges with their ground state (16 atoms, 2×2×2 k-mesh, further k-points of its own for the field's response, spin-polarised): 59 s on 16 vCPUs (AMD EPYC).", "Together these used 18 vCPU-minutes."]}}